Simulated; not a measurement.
{"defect": "a vacancy of O", "passivant": "F", "place": "0.5 Å into the amorphous La₂O₃ from interface 1, amorphous La₂O₃ under amorphous SiO₂", "stack": "amorphous La₂O₃ on amorphous SiO₂", "series": ["the passivants of one O vacancy (at O64, a vacancy of O) in a stack of amorphous La₂O₃ on amorphous SiO₂, by the passivant", "F at the O vacancy of amorphous SiO₂ in a stack of amorphous La₂O₃ on amorphous SiO₂, by its depth at interface 1, amorphous La₂O₃ under amorphous SiO₂"], "model": "The clean cell has 195 atoms and is 11.0 × 11.0 Å in the plane. It repeats 13 Å of amorphous La₂O₃ and 13 Å of amorphous SiO₂, with no vacuum. The periodic stack has 13 Å of amorphous La₂O₃ and 13 Å of amorphous SiO₂, with two abrupt interfaces and no hydrogen. Both glasses were melted and quenched together, with walls to keep their cations from mixing, on the learned potential NEP89, and then annealed on the learned potential PET-MAD, while a restraint kept the layers from polarising along the normal. This one was chosen from 8 that r²SCAN relaxed, by their energies, gaps, built-in fields and odd coordinations. r²SCAN aged it by keeping whichever of 280 local disturbances lowered it, and relaxed its atoms and its period at a fixed area. It is one model of many possible local structures.", "method": "Plane-wave PAW DFT in our DFT code, with waves that fade out about a cutoff of 510 eV and end at 561, the one k-point (¼, ¼, ¼) and 0.01 eV of Gaussian smearing. The meta-GGA r²SCAN and the screened hybrid HSE06 each relaxed all the atoms, at a fixed lattice. The learned potential PET-MAD, which knows no charge, relaxed 44 starts of the bare defect and 46 with the passivant, and proposed their forms. Rough neutral single points, and then the relaxed states' orbitals, suggested which charges could be stable with the Fermi level between about -1.6 and 5.4 eV on HSE06's scale below. No charge past ±4 was tried, nor past ±2 in a cell that differs from the clean one only by an O atom or an added H. r²SCAN relaxed the likeliest forms, and any that were built by rule, with the charge +2, +1, 0, −1 or −2 when bare and +3, +2, +1, 0 or −1 with the passivant. In each charge that the bare defect or the passivated one held, it also relaxed any new form among the lowest two that another learned potential found from those forms and 32 or more distortions. For the bare and the passivated defect that search had two rounds, whose starts and forms are counted together, repeats included. The second had more and other distortions, and handed up to twice as many forms to r²SCAN. HSE06 relaxed the lowest of them, and further starts. Each charge's lowest state was then solved again with a free spin and a search for lower electronic states. A charge counts only if it stays at the defect, and its periodic images are removed by this study's own solution of Komsa and Pasquarello's model for layered dielectrics. The single points are only of the charges that HSE06 holds. So small a cell can't show a shallow level. A layer's band edges are calculated apart, in the same functional on a k-mesh, and lined up by the potential at its inner atoms. They are the bulk material's, and lack a thin layer's confinement, though a monolayer's are those of the lone sheet. A crystal's have r²SCAN's shift from spin–orbit coupling, which nothing else has, and a glass's lie in the tails of its bands. No energy has vibrations or temperature.", "known_errors": "Against 10 measured activation energies of H₂'s reaction with dangling bonds and of the H's loss, with zero-point terms, HSE06 was 0.35 eV off on average (16% of their size). That missed our marks, but beat predicting no change between like cases. The others' mean misses were: HISS 0.36 eV (17%), r²SCAN 0.39 eV (18%). At the Si and Ge of a channel, its barriers counted from H₂ in the gas were on average 0.33 eV too low (21%), and its energies to free an H atom 0.48 eV too high (18%). Some of the measured barriers count from H₂ dissolved in the oxide, which could move that first error by 0.1 eV (6%) either way. Those are all in Si, SiGe, SiC or SiO₂, and no other material's, passivant's or step's energy was checked. r²SCAN's anharmonic X–H stretches were on average 2.6% from 12 measured ones, some of them on free surfaces. That failed our check, as it did no better between like cases than predicting no change. Against 10 measured levels of dangling bonds at Si and SiC under SiO₂, HSE06 was 0.58 eV off on average (28% of the gap). That failed our check, as it did no better between like cases than predicting no change. On Si its +1/0 levels were on average 0.31 eV too low (28%), and its 0/−1 levels 0.13 eV too high (12%). On SiC those of a C adatom over a second-layer C, which may not be the measured centre, were 2.01 eV too high (62%). Against 46 measured levels of main-group defects in bulk crystals, placed in the middle of such stacks' channels, HSE06 gave a value for 43, and was 0.13 eV off on average (7% of the gap). That missed our marks, but beat predicting no change between like cases. Against 24 measured levels of transition metals placed likewise, HSE06 was 0.18 eV off on average (13% of the gap). That passed our check. Against 9 measured levels in insulators, which are less surely assigned, HSE06 gave a value for 7, and was 0.54 eV off on average (8% of the insulator's calculated gap), mostly too low. That missed our marks, but beat predicting no change between like cases. Against 36 measured valence offsets at insulators, HSE06 was 0.73 eV off on average (36% of their size), mostly too low. That missed our marks, but beat predicting no change between like cases. HSE06's isotropic hyperfine couplings were a median of 22% from 9 measured ones. That missed our marks, but beat predicting no change between like cases. A 4×4 k-mesh moved r²SCAN's formation energies of seven defects by up to 0.03 eV (about 1%) in a stack on Si that is 12 Å wide, and a Si vacancy's by 0.18 eV (about 5%) in one of 11 Å. The search for forms had one round unless the method says two, and it can miss a lower one, above all in a glass. After one round, a harder search put some charge over 0.1 eV lower in r²SCAN in 18 of 70 random defects, by 0.55 eV on average (19% of those formation energies) and up to 1.3. After two, a third round did so in 8 of 50 others, by 0.47 eV on average (23% of those formation energies) and up to 1.0. A state with fewer than two unpaired electrons had our DFT code's light search for lower electronic states, and its standard one lowered none of 180 such states. In 139 defects, VASP's r²SCAN levels on the same structures differed by 0.02 eV on average (0.8% of the first layer's HSE06 gap). In 73 cases drawn at random, a wider search from another seed found a passivated form over 0.1 eV lower in r²SCAN for 21, by up to 3.44 eV (74% of its binding energy). In 69 cases, VASP's r²SCAN binding energy on the same structures differed by 0.03 eV on average (0.5%).", "notes": ["The lone interstitial: In HSE06's charge −1 it brings the new bond Si109–F196.", "Bare: In r²SCAN charge +2 lies 3.99 eV lower, by its relaxation alone, once the defect has moved to a site nearby, which isn't counted here.", "Bare: In charge 0 the atoms ended in different forms in HSE06 and r²SCAN, so part of their difference is one of structure.", "Bare: No vacancy was annealed. An ionic glass can close up around an ionised one, so charge +2 may reach lower forms, which would raise its levels. In two bulk cells of amorphous IGZO, anneals gained 0.5 to 0.9 eV, though much of that may have been the glass's own ageing.", "Bare: A level within about 1 eV of an edge of amorphous La₂O₃ may be that of a carrier which the glass traps by itself, beside the defect.", "With the passivant: In HSE06 these atoms have left their sites in the clean stack, by up to 2.1 Å: in charge 0 and −1, F196. The energies and levels of such a charge include that rearrangement.", "With the passivant: In charge 0 the atoms ended in different forms in HSE06 and r²SCAN, so part of their difference is one of structure.", "Bare: In HSE06's charge +2 and +1 the atoms that have moved or rebonded reach nearly or right across the cell, so that form may need its own periodic images."], "conventions": "Edges, levels and orbitals count from each functional's own valence edge of amorphous La₂O₃, where that layer comes nearest to the bare defect, though a lone interstitial inside that layer counts from the edge at its own place. A built-in field makes that edge vary with depth, which moves any energy that changes the charge. A binding energy is what it takes to remove the passivant, and a reaction energy is negative where passivation gives energy off. An energy at an edge or at mid-gap has the Fermi level there in amorphous La₂O₃, and each defect in its lowest held charge. Atoms keep their numbers in the clean stack, added ones follow those, and z runs across the layers. Each near atom is at its periodic image nearest the defect, so a bond may cross the cell's edge. An IAO charge is an atom's charge in our DFT code's intrinsic atomic orbitals.", "band_edges_eV": {"HSE06": {"amorphous La₂O₃": {"valence": 0.0}, "amorphous SiO₂": {"valence": -2.06, "conduction": 5.41}}, "HISS": {"amorphous La₂O₃": {"valence": 0.0, "conduction": 5.35}, "amorphous SiO₂": {"valence": -2.34, "conduction": 6.21}}, "TASK": {"amorphous La₂O₃": {"valence": 0.0, "conduction": 4.85}, "amorphous SiO₂": {"valence": -2.12, "conduction": 6.38}}, "r²SCAN": {"amorphous La₂O₃": {"valence": 0.0, "conduction": 3.73}, "amorphous SiO₂": {"valence": -1.85, "conduction": 4.51}}}, "binding_energy_eV": {"against a free F atom": {"with both in charge +1": {"HSE06": 6.71, "HISS": 6.96, "r²SCAN": 6.86}, "with both in charge 0": {"HSE06": 4.29, "HISS": 4.48, "r²SCAN": 4.67}, "at mid-gap": {"r²SCAN": 6.59}, "at the conduction edge": {"HSE06": 6.72, "HISS": 6.99, "r²SCAN": 6.73}}}, "effect on the gap of amorphous La₂O₃": {"bare, it has a deep level in the gap; with the passivant, it has a deep level in the gap": ["HSE06", "HISS", "TASK", "r²SCAN"]}, "lowest_held_charges_as_the_Fermi_level_rises_through_that_gap": {"passivated": {"HSE06": ["+1", "−1"], "HISS": ["+1", "−1"], "TASK": ["+1", "−1"], "r²SCAN": ["+1", "−1"]}}, "charge_transition_levels_eV": {"bare": {"+1/0": {"HSE06": 2.14, "HISS": 2.63, "TASK": 2.27, "r²SCAN": 1.59}}, "passivated": {"+1/0, which are never the lowest together in HSE06": {"HSE06": 4.56, "HISS": 5.11, "TASK": 4.41, "r²SCAN": 3.78}, "+1/−1": {"HSE06": 3.43, "HISS": 3.98, "TASK": 3.3, "r²SCAN": 2.73}, "0/−1, which are never the lowest together in HSE06": {"HSE06": 2.29, "HISS": 2.84, "TASK": 2.18, "r²SCAN": 1.68}}}, "agreement_of_the_functionals": {"spread_of_the_binding_energy_at_mid-gap": "0.43 eV, or 7% of HSE06's binding energy", "all_give_the_reaction_with_the_elements_one_sign": true}, "bare_at_mid-gap_in_HSE06": [{"charge": "0", "net_spin_moment_mu_B": 0, "atoms": [{"atom": "Si107", "bonds_angstrom": {"O38": 1.682, "O185": 1.693, "O180": 1.702, "La1": 3.331}, "bond_angles_degrees": [93.0, 94.9, 99.3, 110.6, 120.2, 136.1], "iao_charge": 1.02, "iao_charge_in_the_clean_stack": 1.77}, {"atom": "La1", "bonds_angstrom": {"O126": 2.206, "O167": 2.315, "O70": 2.371, "O157": 2.556, "O84": 2.778, "Si107": 3.331}, "iao_charge": 0.97, "iao_charge_in_the_clean_stack": 1.08}, {"atom": "La34", "bonds_angstrom": {"O89": 2.226, "O190": 2.421, "O62": 2.459, "O63": 2.511, "O45": 2.544}, "iao_charge": 1.14, "iao_charge_in_the_clean_stack": 1.2}, {"atom": "La8", "bonds_angstrom": {"O132": 2.29, "O153": 2.316, "O66": 2.372, "O178": 2.464, "O81": 2.744, "O56": 2.755}, "iao_charge": 1.09, "iao_charge_in_the_clean_stack": 1.1}, {"atom": "O168", "bonds_angstrom": {"La12": 2.325, "La3": 2.566, "La19": 2.602, "La11": 2.673}, "bond_angles_degrees": [91.0, 92.7, 101.6, 107.3, 118.9, 137.1], "iao_charge": -0.78, "iao_charge_in_the_clean_stack": -0.77}, {"atom": "O195", "bonds_angstrom": {"La16": 2.285, "La22": 2.346, "La3": 2.35}, "bond_angles_degrees": [102.2, 112.0, 145.6], "iao_charge": -0.71, "iao_charge_in_the_clean_stack": -0.72}, {"atom": "La10", "bonds_angstrom": {"O87": 2.26, "O56": 2.333, "O86": 2.372, "O75": 2.404, "O178": 2.574, "O81": 2.737}, "iao_charge": 1.07, "iao_charge_in_the_clean_stack": 1.1}, {"atom": "La16", "bonds_angstrom": {"O195": 2.285, "O76": 2.305, "O55": 2.423, "O137": 2.472, "O47": 2.482}, "iao_charge": 1.09, "iao_charge_in_the_clean_stack": 1.1}], "distances_across_the_defect_angstrom": {"La1–La34": 4.04, "Si107–La34": 4.05}, "new_bonds_angstrom": {"La8–O81": 2.74, "La19–O168": 2.6, "La34–O62": 2.46}, "broken_bonds_angstrom": {"La8–O168": 3.4, "La8–O195": 3.46, "La10–O195": 3.72, "La16–O87": 3.4, "La19–O177": 3.25, "La24–O62": 3.25}, "largest_move_of_a_host_atom_angstrom": {"within 5 Å": 0.53, "beyond": 0.45}, "localised_orbitals": [{"eV": 1.1, "spin": "both", "filling": 1.0, "share_on_the_near_atoms": 0.94, "largest_shares": {"Si107": 0.53, "La1": 0.09, "O185": 0.09, "O38": 0.08}}], "included_correction_for_periodic_images_eV": 0.0}], "passivated_in_HSE06": [{"charge": "+1", "net_spin_moment_mu_B": 0, "atoms": [{"atom": "F196", "bonds_angstrom": {"Si107": 1.625, "La1": 2.554}, "bond_angles_degrees": [146.0], "iao_charge": -0.49}, {"atom": "La8", "bonds_angstrom": {"O132": 2.276, "O153": 2.308, "O66": 2.312, "O81": 2.691, "O56": 2.748, "O178": 2.861, "O195": 3.002}, "iao_charge": 1.09, "iao_charge_in_the_clean_stack": 1.1}, {"atom": "O168", "bonds_angstrom": {"La12": 2.312, "La19": 2.576, "La3": 2.577, "La11": 2.667}, "bond_angles_degrees": [90.6, 93.2, 100.3, 107.3, 124.8, 133.5], "iao_charge": -0.76, "iao_charge_in_the_clean_stack": -0.77}, {"atom": "La17", "bonds_angstrom": {"O146": 2.284, "O190": 2.318, "O153": 2.389, "O48": 2.514, "O89": 2.526, "O54": 2.754}, "iao_charge": 1.11, "iao_charge_in_the_clean_stack": 1.1}, {"atom": "O142", "bonds_angstrom": {"La24": 2.292, "La31": 2.3, "La27": 2.432}, "bond_angles_degrees": [102.2, 118.4, 129.6], "iao_charge": -0.7, "iao_charge_in_the_clean_stack": -0.74}, {"atom": "La19", "bonds_angstrom": {"O184": 2.375, "O74": 2.386, "O153": 2.442, "O48": 2.466, "O131": 2.529, "O168": 2.576}, "iao_charge": 1.15, "iao_charge_in_the_clean_stack": 1.16}, {"atom": "O177", "bonds_angstrom": {"La7": 2.172, "La4": 2.353, "La28": 2.527}, "bond_angles_degrees": [91.5, 118.0, 136.6], "iao_charge": -0.69, "iao_charge_in_the_clean_stack": -0.7}, {"atom": "La24", "bonds_angstrom": {"O142": 2.292, "O131": 2.363, "O48": 2.365, "O45": 2.462, "O181": 2.783, "O187": 2.826}}], "new_bonds_angstrom": {"La1–F196": 2.55, "La8–O81": 2.69, "La17–O89": 2.53, "La19–O168": 2.58, "La34–O62": 2.44, "Si107–F196": 1.62}, "broken_bonds_angstrom": {"La8–O168": 3.27, "La17–O142": 3.4, "La19–O177": 3.19, "La24–O62": 3.44}, "largest_move_of_a_host_atom_angstrom": {"within 5 Å": 0.81, "beyond": 0.5}, "included_correction_for_periodic_images_eV": 0.04, "near_atoms_angstrom": {"F196": [1.11, 1.82, -0.03], "O157": [1.7, -1.13, 1.21], "O45": [-0.81, -1.75, -1.45], "La34": [-1.39, 0.73, -1.83], "O63": [-2.39, 0.68, 0.5], "La1": [2.4, -0.14, -1.04], "La36": [0.29, -2.83, 0.17], "O38": [-0.56, 2.16, 1.87], "Si102": [-1.9, 1.21, 1.91], "O126": [1.02, 0.2, -2.79], "Si107": [0.83, 2.7, 1.31], "O46": [-1.46, -0.07], "O190": [-1.2, 3.0, -1.28], "O70": [2.18, -2.33, -1.51], "O60": [-0.42, -2.61, 2.8], "Si124": [-1.72, -1.62, 3.15], "O185": [2.18, 2.49, 2.14], "La31": [0.9, -2.25, -3.62], "O181": [-2.06, -3.9, 0.49], "O89": [-1.18, 1.83, -3.88], "La24": [-2.62, -3.25, -2.16], "O187": [-4.32, -2.66, 0.02], "O142": [-1.07, -3.42, -3.83], "O54": [0.15, -5.26, -1.14], "La17": [-0.88, 4.24, -3.21], "La7": [4.09, -3.57, -0.45], "O146": [1.13, 4.04, -4.28], "La3": [-2.57, 0.69, -5.58], "O48": [-2.74, 5.39, -1.96], "La12": [5.35, 0.93, -3.44], "O74": [4.92, 3.43, -2.55], "O177": [4.51, -4.33, -2.44], "La4": [3.07, 5.02, -3.31], "O131": [-4.0, -3.87, -3.97], "O178": [-0.75, 1.51, -6.68], "O168": [-4.4, 2.32, -4.8], "O153": [-2.33, 4.78, -5.03], "La27": [-2.46, -3.77, -5.8], "La19": [-4.35, -3.67], "La28": [4.88, -3.36, -4.74], "La11": [4.48, 3.05, -6.25], "La8": [-2.52, 3.72, -7.07], "O195": [-3.61, 0.97, -7.6], "O184": [4.75, 5.12, -5.01], "O81": [-0.21, 4.31, -8.32], "O132": [-4.75, 3.8, -7.57], "O66": [-2.95, -5.12, -7.8], "O56": [-2.7, -9.69]}}, {"charge": "0", "net_spin_moment_mu_B": 1, "atoms": [{"atom": "F196", "bonds_angstrom": {"La1": 2.393, "La34": 2.434, "La36": 2.662}, "bond_angles_degrees": [87.8, 110.8, 111.2], "iao_charge": -0.49}, {"atom": "Si107", "bonds_angstrom": {"O38": 1.609, "O185": 1.626, "O180": 1.628}, "bond_angles_degrees": [102.4, 109.9, 119.6], "iao_charge": 1.41, "iao_charge_in_the_clean_stack": 1.77}, {"atom": "La8", "bonds_angstrom": {"O132": 2.28, "O153": 2.312, "O66": 2.376, "O178": 2.463, "O56": 2.737, "O81": 2.857}, "iao_charge": 1.09, "iao_charge_in_the_clean_stack": 1.1}, {"atom": "O168", "bonds_angstrom": {"La12": 2.333, "La19": 2.569, "La3": 2.589, "La11": 2.729}, "bond_angles_degrees": [89.5, 91.2, 101.6, 107.4, 120.3, 137.7], "iao_charge": -0.78, "iao_charge_in_the_clean_stack": -0.77}, {"atom": "La10", "bonds_angstrom": {"O87": 2.269, "O56": 2.339, "O86": 2.358, "O75": 2.411, "O81": 2.66, "O178": 2.685}, "iao_charge": 1.08, "iao_charge_in_the_clean_stack": 1.1}, {"atom": "O195", "bonds_angstrom": {"La16": 2.304, "La22": 2.365, "La3": 2.368}, "bond_angles_degrees": [100.7, 108.6, 150.6], "iao_charge": -0.72, "iao_charge_in_the_clean_stack": -0.72}, {"atom": "La16", "bonds_angstrom": {"O76": 2.301, "O195": 2.304, "O55": 2.43, "O47": 2.457, "O137": 2.47}, "iao_charge": 1.09, "iao_charge_in_the_clean_stack": 1.1}, {"atom": "O87", "bonds_angstrom": {"La35": 2.264, "La10": 2.269, "La32": 2.32}, "bond_angles_degrees": [109.8, 118.8, 125.3], "iao_charge": -0.67, "iao_charge_in_the_clean_stack": -0.69}], "new_bonds_angstrom": {"La1–F196": 2.39, "La8–O81": 2.86, "La19–O168": 2.57, "La31–O89": 2.67, "La34–O62": 2.48, "La34–F196": 2.43, "La36–F196": 2.66}, "broken_bonds_angstrom": {"La10–O195": 3.6, "La16–O87": 3.38, "La19–O177": 3.38, "La24–O62": 3.26}, "largest_move_of_a_host_atom_angstrom": {"within 5 Å": 0.88, "beyond": 0.52}, "hirshfeld_spins": {"La1": 0.1, "O185": 0.09}, "hyperfine_couplings_MHz": [{"atom": "Si107", "isotope": "Si-29", "isotropic": -885.5, "principal_values": [-987.9, -834.5, -834.2]}, {"atom": "F196", "isotope": "F-19", "isotropic": 90.2, "principal_values": [54.9, 56.0, 159.7]}, {"atom": "O185", "isotope": "O-17", "isotropic": -96.6, "principal_values": [-122.5, -84.3, -83.1]}, {"atom": "La1", "isotope": "La-139", "isotropic": 83.3, "principal_values": [67.3, 67.9, 114.7]}], "localised_orbitals": [{"eV": 0.38, "spin": "up", "filling": 1.0, "share_on_the_near_atoms": 0.84, "largest_shares": {"Si107": 0.5, "O185": 0.1, "O180": 0.08}}, {"eV": 3.42, "spin": "down", "filling": 0.0, "share_on_the_near_atoms": 0.82, "largest_shares": {"Si107": 0.47, "O185": 0.1, "La1": 0.09}}], "included_correction_for_periodic_images_eV": 0.0}, {"charge": "−1", "net_spin_moment_mu_B": 0, "atoms": [{"atom": "F196", "bonds_angstrom": {"La1": 2.427, "La34": 2.43, "La36": 2.483}, "bond_angles_degrees": [91.8, 108.2, 117.1], "iao_charge": -0.47}, {"atom": "La8", "bonds_angstrom": {"O132": 2.278, "O153": 2.292, "O66": 2.381, "O178": 2.437, "O56": 2.751, "O81": 2.903}, "iao_charge": 1.08, "iao_charge_in_the_clean_stack": 1.1}, {"atom": "O168", "bonds_angstrom": {"La12": 2.349, "La19": 2.577, "La3": 2.582, "La11": 2.66}, "bond_angles_degrees": [91.0, 92.3, 100.4, 106.7, 120.6, 137.2], "iao_charge": -0.78, "iao_charge_in_the_clean_stack": -0.77}, {"atom": "O195", "bonds_angstrom": {"La16": 2.291, "La22": 2.347, "La3": 2.374}, "bond_angles_degrees": [100.7, 110.9, 148.3], "iao_charge": -0.71, "iao_charge_in_the_clean_stack": -0.72}, {"atom": "La10", "bonds_angstrom": {"O87": 2.274, "O56": 2.342, "O86": 2.382, "O75": 2.421, "O178": 2.558, "O81": 2.655}, "iao_charge": 1.07, "iao_charge_in_the_clean_stack": 1.1}, {"atom": "La16", "bonds_angstrom": {"O195": 2.291, "O76": 2.309, "O55": 2.401, "O47": 2.46, "O137": 2.493}, "iao_charge": 1.08, "iao_charge_in_the_clean_stack": 1.1}, {"atom": "O87", "bonds_angstrom": {"La35": 2.262, "La10": 2.274, "La32": 2.309}, "bond_angles_degrees": [110.3, 118.4, 126.0], "iao_charge": -0.67, "iao_charge_in_the_clean_stack": -0.69}, {"atom": "La19", "bonds_angstrom": {"O74": 2.386, "O184": 2.404, "O48": 2.426, "O153": 2.428, "O168": 2.577, "O131": 2.606}, "iao_charge": 1.16, "iao_charge_in_the_clean_stack": 1.16}], "new_bonds_angstrom": {"La1–Si107": 3.31, "La1–F196": 2.43, "La19–O168": 2.58, "La34–O62": 2.5, "La34–F196": 2.43, "La36–F196": 2.48}, "broken_bonds_angstrom": {"La8–O168": 3.31, "La8–O195": 3.34, "La10–O195": 3.69, "La16–O87": 3.44, "La19–O177": 3.31, "La24–O62": 3.34}, "largest_move_of_a_host_atom_angstrom": {"within 5 Å": 0.56, "beyond": 0.48}, "localised_orbitals": [{"eV": 1.46, "spin": "both", "filling": 1.0, "share_on_the_near_atoms": 0.75, "largest_shares": {"Si107": 0.53, "O185": 0.1, "La1": 0.08}}], "included_correction_for_periodic_images_eV": 0.07}], "higher_forms_with_the_passivant": {"charge +1": {"r²SCAN": [{"eV_higher": 0.23, "net_spin_moment_mu_B": 0, "new_bonds_angstrom": {"La1–F196": 2.45, "La5–O38": 2.99, "La8–O81": 2.76, "La17–O89": 2.47, "La34–F196": 2.68, "Si107–O190": 1.71, "Si107–F196": 1.82}, "broken_bonds_angstrom": {"La8–O168": 3.2, "La19–O177": 3.24, "La24–O62": 3.56}}, {"eV_higher": 0.41, "net_spin_moment_mu_B": 0, "new_bonds_angstrom": {"La1–F196": 2.47, "La17–O89": 2.57, "La25–F196": 2.86, "Si107–O190": 1.76, "Si107–F196": 1.73}, "broken_bonds_angstrom": {"La17–O190": 3.28, "La24–O62": 3.5}}]}, "charge −1": {"r²SCAN": [{"net_spin_moment_mu_B": 0, "new_bonds_angstrom": {"La1–O38": 2.37, "La1–F196": 2.44, "La5–O183": 3.0, "La25–O38": 2.78, "La31–O89": 2.86, "La34–F196": 2.46, "La36–F196": 2.53, "Si102–Si107": 2.55}, "broken_bonds_angstrom": {"La7–O187": 3.16, "O38–Si102": 3.71}}, {"eV_higher": 0.57, "net_spin_moment_mu_B": 0, "new_bonds_angstrom": {"La1–F196": 2.39, "La5–O38": 2.94, "La31–O89": 2.68, "La34–F196": 2.43, "La36–F196": 2.55}, "broken_bonds_angstrom": {"La19–O177": 3.22, "La20–O73": 3.42, "La24–O62": 3.2}}, {"eV_higher": 1.39, "net_spin_moment_mu_B": 0, "new_bonds_angstrom": {"La1–F196": 2.6, "La5–O38": 2.35, "La7–O166": 2.86, "La25–Si107": 3.16, "La31–O89": 2.86, "Si107–F196": 1.71}, "broken_bonds_angstrom": {"O38–Si107": 3.15}}]}}, "charges_tried_and_not_held_with_the_passivant": {"r²SCAN": {"+3": "a hole lay in the stack's own filled states, wholly or in part", "+2": "the charge or a change of bonds went elsewhere in the stack"}}, "run_times": ["r²SCAN relaxation in our DFT code, 30 runs (194 to 195 atoms): 94 to 1,774 s each on 16 vCPUs (AMD EPYC, AMD EPYC 9755, Intel Xeon).", "search of the defect's forms with the learned potential PET-MAD, 6 runs (194 to 196 atoms): 152 to 294 s each on 16 vCPUs (AMD EPYC, Intel Xeon).", "r²SCAN single point with a search for lower states in our DFT code, 4 runs (194 to 195 atoms): 114 to 446 s each on 16 vCPUs (AMD EPYC, Intel Xeon).", "r²SCAN rough single points on the proposed forms in our DFT code, 13 runs (194 to 196 atoms): 62 to 224 s each on 16 vCPUs (AMD EPYC, AMD EPYC 9755, Intel Xeon, Intel Xeon 6975P-C).", "relaxations with a learned potential, and not DFT, 14 runs (194 to 196 atoms): 9 to 17 s each on one shared H100.", "HSE06 relaxation in our DFT code, 8 runs (194 to 195 atoms): 438 to 4,855 s each on 16 vCPUs (AMD EPYC, Intel Xeon).", "HSE06 single point with a search for lower states in our DFT code (195 atoms): 28 s on one H200.", "HSE06 single point with a search for lower states in our DFT code, 3 runs (194 atoms): 444 to 678 s each on 32 vCPUs (AMD EPYC).", "HISS single point with a search for lower states in our DFT code, 3 runs (194 atoms): 449 to 747 s each on 32 vCPUs (AMD EPYC, Intel Xeon).", "HISS single point with a search for lower states in our DFT code (195 atoms): 43 s on one H200.", "TASK single point with a search for lower states in our DFT code, 4 runs (194 to 195 atoms): 116 to 466 s each on 16 vCPUs (AMD EPYC, Intel Xeon).", "r²SCAN relaxation in our DFT code, 32 runs (195 to 196 atoms): 11 to 36 s each on one H100.", "r²SCAN single point with a search for lower states in our DFT code, 4 runs (195 to 196 atoms): 12 to 14 s each on one H100.", "HSE06 relaxation in our DFT code, 4 runs (195 to 196 atoms): 17 to 37 s each on one H100.", "HSE06 single point with a search for lower states in our DFT code, 4 runs (195 to 196 atoms): 30 to 42 s each on one H100.", "HISS single point with a search for lower states in our DFT code, 3 runs (195 atoms): 44 to 54 s each on one H100.", "TASK single point with a search for lower states in our DFT code, 3 runs (195 atoms): 12 to 13 s each on one H100."]}